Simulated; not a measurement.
{"material": "amorphous Mg₀.₈Sc₀.₂O₁.₁ on Si", "family": "amorphous insulators on silicon, germanium and other cubic channels", "design": {"channel": "Si", "host": "Mg", "guest": "Sc", "share": 0.2, "nitrogen": 0}, "what": "one cell of amorphous Mg₀.₈Sc₀.₂O₁.₁", "formula": "Mg48Sc12O66", "method": "Quenched from the melt with the learned potential PET-MAD, which also gave the vibrations, and relaxed with its cell in r²SCAN (our DFT code). The gap with vibrations is from one snapshot, so its difference from the gap at rest is noisy. A gap is at Γ. It passes over one filled level for every 20 anions, and up to as many empty ones that are spread over fewer than ten atoms. The optical permittivity is from r²SCAN in VASP.", "check_against_measurements": {"summary": "This method failed its check, against internal photoemission from one group on 12 channels and photoemission from seven groups on silicon. Between channels, a change in the insulator's conduction edge over the channel's valence edge was 0.68 eV off (root mean square), where 0.5 was allowed and predicting no change gives 0.70. A change of insulator was 0.69 eV off for electrons, against 0.64, and 0.87 for holes, against 0.92. Without silica, both were about twice as far off as predicting no change. Against internal photoemission, the conduction edges of insulators other than silica lay 0.5 eV too low on silicon, on average, and 0.5 eV too high on germanium. Barriers for holes were 0.7 eV too high on average, and Al₂O₃'s and HfO₂'s on silicon 0.9 to 2.3 eV too high. Nine of the alloy channels weren't compared, SiGe among them. The channel's gap, which the barrier for electrons subtracts, is unchecked, as are the density, the permittivity and the bonds.", "properties": {}}, "caveats": ["By our own rule, a cell is partly crystallised if its cations' strongest Bragg peak is over half a perfect crystal's. Glassy ones have 0.15 to 0.4 of it, and some lie between.", "The hybrid's gaps of these glasses can miss those of real films by about 2 eV either way. Silica's is 9.9 eV against a measured 8.9 (Afanas'ev and Stesmans, 2000)."], "quench_ps": 14.4, "partly_crystallised": false, "density_g_cm3": 3.07, "optical_permittivity_zz": 3.159, "gap_ev": {"r2scan": 3.832, "hse06": 4.771, "dielectric_dependent_pbe0": 6.118, "dielectric_dependent_pbe0_with_vibrations": 5.923}, "cations": {"Mg": {"anions_around": 4.542, "median_bond_angstrom": 2.015}, "Sc": {"anions_around": 5.417, "median_bond_angstrom": 2.074}}, "largest_force_left_ev_angstrom": 0.049, "structure_from_learned_potential": {"lattice_angstrom": [[11.431, 0.0, 0.0], [0.0, 11.431, 0.0], [0.0, 0.0, 11.431]], "sites_fractional": [["Mg", 0.1942, 0.9906, 0.3704], ["Mg", 0.0414, 0.2441, 0.0506], ["O", 0.4343, 0.8638, 0.8571], ["O", 0.8283, 0.7445, 0.8265], ["Mg", 0.3751, 0.9265, 0.9973], ["Mg", 0.9233, 0.1541, 0.7503], ["O", 0.2753, 0.6849, 0.7622], ["Mg", 0.6958, 0.0604, 0.805], ["Mg", 0.6944, 0.4335, 0.519], ["O", 0.1911, 0.1636, 0.4179], ["O", 0.1628, 0.1754, 0.1536], ["O", 0.1952, 0.8629, 0.2427], ["Mg", 0.6659, 0.9821, 0.5569], ["O", 0.176, 0.7144, 0.5301], ["Mg", 0.8946, 0.5922, 0.7734], ["O", 0.5694, 0.4832, 0.4057], ["Mg", 0.4901, 0.0666, 0.2523], ["O", 0.9467, 0.0963, 0.5853], ["Mg", 0.3867, 0.8604, 0.2447], ["Sc", 0.3394, 0.6787, 0.9228], ["O", 0.5547, 0.9069, 0.2264], ["O", 0.605, 0.8315, 0.4855], ["Mg", 0.569, 0.7357, 0.1279], ["O", 0.016, 0.0134, 0.3132], ["O", 0.5749, 0.6956, 0.754], ["O", 0.6422, 0.5813, 0.0718], ["O", 0.7399, 0.1878, 0.6921], ["Mg", 0.8932, 0.3862, 0.3362], ["Mg", 0.9095, 0.866, 0.7387], ["Sc", 0.8119, 0.2027, 0.5107], ["Sc", 0.4068, 0.4782, 0.2837], ["Mg", 0.1385, 0.4504, 0.1982], ["O", 0.391, 0.7702, 0.0887], ["O", 0.1145, 0.9437, 0.5123], ["O", 0.3978, 0.5227, 0.9512], ["Mg", 0.1145, 0.1252, 0.5712], ["Mg", 0.458, 0.9866, 0.7266], ["Sc", 0.824, 0.7647, 0.9961], ["O", 0.6518, 0.1458, 0.2112], ["Mg", 0.2976, 0.3843, 0.9793], ["Sc", 0.5601, 0.2224, 0.6366], ["O", 0.3116, 0.4562, 0.4318], ["Mg", 0.1197, 0.6461, 0.6965], ["Mg", 0.4484, 0.4385, 0.5482], ["Mg", 0.2364, 0.7085, 0.1596], ["O", 0.5935, 0.4016, 0.6617], ["O", 0.8521, 0.825, 0.5787], ["Mg", 0.1806, 0.1102, 0.8661], ["O", 0.9283, 0.3257, 0.7664], ["Mg", 0.3766, 0.1526, 0.4571], ["O", 0.1764, 0.6964, 0.0001], ["Mg", 0.5985, 0.8221, 0.8565], ["O", 0.8538, 0.3733, 0.5155], ["Sc", 0.0511, 0.1864, 0.2951], ["O", 0.9658, 0.8796, 0.0288], ["O", 0.7111, 0.6134, 0.5614], ["Sc", 0.5636, 0.6588, 0.4393], ["O", 0.7057, 0.092, 0.9785], ["Mg", 0.7567, 0.3391, 0.796], ["O", 0.2979, 0.4126, 0.1673], ["Mg", 0.6905, 0.7686, 0.6447], ["O", 0.8445, 0.5517, 0.3478], ["O", 0.7994, 0.4009, 0.1721], ["O", 0.6423, 0.9231, 0.7181], ["Mg", 0.4561, 0.9166, 0.4897], ["Mg", 0.9814, 0.4028, 0.6207], ["O", 0.3876, 0.6693, 0.3202], ["Mg", 0.6609, 0.9802, 0.1054], ["Mg", 0.5287, 0.4343, 0.0302], ["O", 0.4287, 0.2799, 0.0192], ["O", 0.7729, 0.0136, 0.4292], ["Sc", 0.8924, 0.0448, 0.9849], ["O", 0.1144, 0.6185, 0.2439], ["O", 0.3725, 0.8728, 0.623], ["O", 0.9481, 0.7754, 0.3497], ["O", 0.6735, 0.3339, 0.961], ["O", 0.3669, 0.9846, 0.3699], ["O", 0.5267, 0.1325, 0.7938], ["O", 0.0729, 0.8205, 0.7569], ["O", 0.0178, 0.1487, 0.9099], ["O", 0.8612, 0.007, 0.8165], ["O", 0.2098, 0.969, 0.9613], ["Mg", 0.9416, 0.6315, 0.235], ["Mg", 0.266, 0.257, 0.6969], ["O", 0.3746, 0.0373, 0.1277], ["Mg", 0.3401, 0.2302, 0.1594], ["Mg", 0.1894, 0.3411, 0.4482], ["Mg", 0.9631, 0.8898, 0.2092], ["O", 0.6504, 0.6949, 0.285], ["O", 0.1268, 0.3104, 0.6044], ["O", 0.4427, 0.6135, 0.5634], ["Mg", 0.303, 0.6231, 0.4698], ["Mg", 0.1072, 0.8378, 0.9262], ["O", 0.2193, 0.2865, 0.8567], ["O", 0.969, 0.5804, 0.6126], ["O", 0.0669, 0.3645, 0.3239], ["O", 0.0859, 0.4098, 0.0316], ["O", 0.9053, 0.1635, 0.1216], ["Sc", 0.6844, 0.5229, 0.2368], ["O", 0.0514, 0.5444, 0.8241], ["Sc", 0.9366, 0.9483, 0.4742], ["Sc", 0.8714, 0.6564, 0.4922], ["Mg", 0.1172, 0.7496, 0.3715], ["Mg", 0.6316, 0.5454, 0.7382], ["O", 0.662, 0.8315, 0.0115], ["O", 0.885, 0.2152, 0.3515], ["Mg", 0.2043, 0.0119, 0.1249], ["O", 0.5118, 0.0644, 0.5565], ["Mg", 0.0701, 0.374, 0.8501], ["O", 0.3928, 0.2767, 0.5857], ["Mg", 0.8101, 0.0875, 0.2697], ["Mg", 0.7476, 0.248, 0.098], ["Mg", 0.0556, 0.5759, 0.9898], ["Mg", 0.4215, 0.7249, 0.6903], ["O", 0.7658, 0.5054, 0.8319], ["O", 0.6473, 0.2596, 0.4731], ["O", 0.5494, 0.4112, 0.2013], ["O", 0.9021, 0.621, 0.0643], ["O", 0.4281, 0.2188, 0.3092], ["Mg", 0.7725, 0.4875, 0.0065], ["O", 0.2209, 0.078, 0.7001], ["Mg", 0.5556, 0.2028, 0.9454], ["O", 0.799, 0.9297, 0.195], ["Mg", 0.6922, 0.8627, 0.3239], ["Mg", 0.5866, 0.2791, 0.3116], ["Sc", 0.2008, 0.8731, 0.6446]]}, "structure_after_r2scan": {"lattice_angstrom": [[11.408, 0.049, -0.063], [0.049, 11.36, -0.124], [-0.063, -0.124, 11.531]], "sites_fractional": [["Mg", 0.195, 0.9851, 0.3738], ["Mg", 0.0316, 0.2421, 0.0629], ["O", 0.4146, 0.8699, 0.8482], ["O", 0.8375, 0.7373, 0.8112], ["Mg", 0.3671, 0.9293, 0.9954], ["Mg", 0.9173, 0.1639, 0.7472], ["O", 0.2808, 0.6703, 0.7438], ["Mg", 0.6969, 0.0548, 0.7989], ["Mg", 0.6995, 0.4386, 0.539], ["O", 0.1959, 0.1624, 0.4242], ["O", 0.1601, 0.1819, 0.1611], ["O", 0.1968, 0.8626, 0.2272], ["Mg", 0.6672, 0.9696, 0.561], ["O", 0.1703, 0.7122, 0.4938], ["Mg", 0.8876, 0.568, 0.7793], ["O", 0.5843, 0.4831, 0.4117], ["Mg", 0.4872, 0.0635, 0.2493], ["O", 0.954, 0.108, 0.5851], ["Mg", 0.386, 0.8512, 0.2401], ["Sc", 0.3516, 0.6809, 0.905], ["O", 0.5522, 0.9028, 0.2152], ["O", 0.6003, 0.8385, 0.472], ["Mg", 0.5731, 0.7334, 0.1219], ["O", 0.0219, 0.0123, 0.3132], ["O", 0.5629, 0.689, 0.7698], ["O", 0.6355, 0.5717, 0.0806], ["O", 0.7387, 0.1875, 0.6942], ["Mg", 0.8952, 0.389, 0.344], ["Mg", 0.9199, 0.8648, 0.7335], ["Sc", 0.8104, 0.2003, 0.5102], ["Sc", 0.4008, 0.4824, 0.2741], ["Mg", 0.1335, 0.4426, 0.1963], ["O", 0.3976, 0.768, 0.0728], ["O", 0.1198, 0.9526, 0.5217], ["O", 0.4304, 0.5178, 0.921], ["Mg", 0.127, 0.1251, 0.5819], ["Mg", 0.4056, 0.0105, 0.7234], ["Sc", 0.823, 0.764, 0.98], ["O", 0.6505, 0.1442, 0.2128], ["Mg", 0.316, 0.3907, 0.969], ["Sc", 0.5591, 0.2222, 0.6386], ["O", 0.3182, 0.4574, 0.4238], ["Mg", 0.1133, 0.6343, 0.738], ["Mg", 0.4567, 0.444, 0.5403], ["Mg", 0.2481, 0.698, 0.1425], ["O", 0.5944, 0.4066, 0.6784], ["O", 0.8742, 0.8262, 0.5728], ["Mg", 0.1811, 0.1246, 0.8703], ["O", 0.9182, 0.3409, 0.7649], ["Mg", 0.3781, 0.1553, 0.4558], ["O", 0.189, 0.6933, 0.9814], ["Mg", 0.5797, 0.8372, 0.8531], ["O", 0.8552, 0.3737, 0.5176], ["Sc", 0.0561, 0.188, 0.3069], ["O", 0.961, 0.8803, 0.0211], ["O", 0.7308, 0.622, 0.5631], ["Sc", 0.5945, 0.661, 0.4538], ["O", 0.7058, 0.0811, 0.9741], ["Mg", 0.7455, 0.3463, 0.7966], ["O", 0.2958, 0.4243, 0.1489], ["Mg", 0.7099, 0.7413, 0.6883], ["O", 0.849, 0.5569, 0.3532], ["O", 0.798, 0.3995, 0.18], ["O", 0.6576, 0.9076, 0.7186], ["Mg", 0.4519, 0.9179, 0.4898], ["Mg", 0.9863, 0.3995, 0.6202], ["O", 0.3517, 0.6661, 0.2902], ["Mg", 0.6631, 0.9762, 0.1038], ["Mg", 0.5384, 0.425, 0.0396], ["O", 0.4345, 0.2792, 0.018], ["O", 0.7755, 0.0185, 0.4364], ["Sc", 0.8933, 0.0468, 0.9768], ["O", 0.1022, 0.6162, 0.2024], ["O", 0.3604, 0.8725, 0.6152], ["O", 0.957, 0.7758, 0.3404], ["O", 0.6753, 0.3273, 0.9654], ["O", 0.3672, 0.9799, 0.3638], ["O", 0.5248, 0.1278, 0.7921], ["O", 0.0814, 0.8132, 0.7578], ["O", 0.0143, 0.167, 0.9084], ["O", 0.8694, 0.0094, 0.8094], ["O", 0.2007, 0.9799, 0.9639], ["Mg", 0.9295, 0.6346, 0.232], ["Mg", 0.271, 0.2755, 0.7036], ["O", 0.3732, 0.0452, 0.1215], ["Mg", 0.3424, 0.2295, 0.1536], ["Mg", 0.198, 0.3431, 0.4551], ["Mg", 0.9619, 0.8903, 0.2051], ["O", 0.645, 0.6925, 0.2865], ["O", 0.1333, 0.3141, 0.6071], ["O", 0.4495, 0.6258, 0.5452], ["Mg", 0.3078, 0.6268, 0.4546], ["Mg", 0.11, 0.8412, 0.9256], ["O", 0.2165, 0.3039, 0.8619], ["O", 0.9806, 0.5767, 0.6268], ["O", 0.0724, 0.3683, 0.3327], ["O", 0.0545, 0.4071, 0.0462], ["O", 0.8996, 0.1544, 0.1218], ["Sc", 0.6814, 0.5194, 0.2465], ["O", 0.0396, 0.5425, 0.852], ["Sc", 0.9434, 0.9521, 0.4725], ["Sc", 0.8947, 0.659, 0.4984], ["Mg", 0.1248, 0.7383, 0.3339], ["Mg", 0.5794, 0.528, 0.8099], ["O", 0.6608, 0.827, 0.0017], ["O", 0.8864, 0.2157, 0.3522], ["Mg", 0.2028, 0.0167, 0.1288], ["O", 0.5068, 0.0649, 0.5586], ["Mg", 0.0544, 0.3709, 0.8704], ["O", 0.3939, 0.2867, 0.5849], ["Mg", 0.81, 0.0857, 0.2713], ["Mg", 0.7471, 0.2462, 0.1049], ["Mg", 0.0535, 0.5807, 0.0155], ["Mg", 0.4257, 0.729, 0.6785], ["O", 0.7486, 0.5121, 0.8501], ["O", 0.6434, 0.2609, 0.4818], ["O", 0.5449, 0.4071, 0.2085], ["O", 0.8882, 0.6285, 0.0652], ["O", 0.4253, 0.2186, 0.3082], ["Mg", 0.7762, 0.4879, 0.0186], ["O", 0.2457, 0.0996, 0.7124], ["Mg", 0.5588, 0.1943, 0.9448], ["O", 0.7963, 0.9253, 0.2003], ["Mg", 0.6862, 0.863, 0.3201], ["Mg", 0.5845, 0.2781, 0.3195], ["Sc", 0.1924, 0.8339, 0.6215]]}, "run_times": ["r²SCAN and HSE06 on the channel's crystal in our DFT code (8 atoms): 26 s on 16 vCPUs (Intel Xeon).", "melt, quench and vibrations of the glass with PET-MAD, 6 runs (126 atoms): 2,825 to 3,053 s each on 4 vCPUs (AMD EPYC).", "r²SCAN relaxation of the glass in our DFT code, 6 runs (126 atoms): 140 to 353 s each on 16 vCPUs (AMD EPYC, Intel Xeon).", "levels of the glass in our DFT code, once with HSE06 and twice with dielectric-dependent PBE0, 6 runs (126 atoms): 405 to 973 s each on 16 vCPUs (AMD EPYC, Intel Xeon).", "melt and quench of the insulator on the channel with PET-MAD, 10 runs (251 atoms): 584 to 1,481 s each on 16 vCPUs (AMD EPYC, Intel Xeon).", "r²SCAN relaxation of the stack in our DFT code, 10 runs (251 atoms): 152 to 411 s each on 16 vCPUs (AMD EPYC, Intel Xeon)."]}